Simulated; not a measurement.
{"formula": "Ba2Y2CuPtO8", "space_group": "Pnma", "property": "band gap", "method": {"name": "HSE06, without phonons or spin–orbit coupling, but for the values that name the coupling", "program": "dft", "known_error": "In our tests on nine magnetic oxides of copper, HSE06's gap was always wider than the measured one, by 1.4 eV on average."}, "notes": ["Whether the gap is direct is judged in the zone of the magnetic cell, which is twice as large as the crystal's primitive cell and folds its bands.", "Excitations within a partly filled d shell can absorb light far below this gap.", "That is with the moments along c, and is only an estimate, since a magnet's band edges may be other states in the two methods.", "The remaining notes are on the crystal's structure and ground state.", "r²SCAN can choose the wrong magnetic order, or give one to a crystal that really has none."], "caution": "The crystal's structure or ground state is in some doubt; see the notes after the results.", "values": {"band_gap_eV": 2.79, "gap_type": "direct", "least_direct_gap_eV": 2.79, "band_gap_with_spin_orbit_eV": 2.69, "sizes_of_the_largest_moments_within_atomic_spheres_μB": {"Cu": 0.73}}, "structure": {"cell": {"a": 13.211, "b": 5.681, "c": 10.332}, "sites": [["Ba", "4c", 0.0767, 0.25, 0.0902], ["Ba", "4c", 0.293, 0.25, 0.8118], ["Y", "4c", 0.0834, 0.25, 0.4847], ["Y", "4c", 0.3576, 0.25, 0.187], ["Cu", "4c", 0.0397, 0.25, 0.7668], ["Pt", "4c", 0.3066, 0.25, 0.4663], ["O", "4c", 0.2045, 0.25, 0.3138], ["O", "4c", 0.4118, 0.25, 0.6077], ["O", "8d", 0.0074, 0.0083, 0.6371], ["O", "8d", 0.1134, 0.5061, 0.8617], ["O", "8d", 0.2182, 0.0098, 0.5556]], "relaxed_in": "r²SCAN", "starting_structure": "a measured one from the Crystallography Open Database"}, "ground_state": {"method": "r²SCAN", "program": "dft", "energy_above_hull_meV_per_atom": 0, "band_gap_eV": 0.92, "band_gap_with_spin_orbit_eV": 0.82, "magnetic_order": "antiferromagnetic", "kind_of_order_is_decided_in_this_method": false}, "notes_on_the_results": {"notes": ["The gap with spin–orbit coupling is HSE06's, less the 0.10 eV that the coupling takes from the gap in r²SCAN on this structure.", "The remaining notes are on the crystal's structure and ground state.", "The magnetic order is undecided, since the lowest states are too close to rank with confidence."]}, "run_times": {"this_property": ["HSE06 single point with band energies (112 atoms, 3 k-points, bands at 1 k-point, spin-polarised): 3.4 min on 32 vCPUs (AMD EPYC)."]}}